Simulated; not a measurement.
{"formula": "Ba2Pb(OH)6", "space_group": "R-3", "property": "band gap", "method": {"name": "HSE06, without phonons or spin–orbit coupling, but for the values that name the coupling", "program": "dft", "known_error": "In our tests on 56 compounds of Tl, Pb or Bi, HSE06 without spin–orbit coupling missed the measured gap by 0.5 eV on average, and was usually too wide."}, "notes": ["HSE06's band edges were sought on its k-mesh, at points where the ground state's bands lie at or near their edges, and where its own levels pointed to a narrower gap. So a place that symmetry doesn't fix is usually taken from those bands, and is only rough.", "The change that spin–orbit coupling makes to the gap is from HSE06 made self-consistent with it.", "In our tests on 16 gaps under 4 eV, HSE06 with the coupling was 0.2 eV narrower than measured on average, and it can be 1 eV narrower in an ionic crystal.", "Coordinates of k are in the reciprocal axes of the conventional cell."], "structure": {"cell": {"a": 6.809, "c": 13.508}, "sites": [["Ba", "6c", 0, 0, 0.2797], ["Pb", "3a", 0, 0, 0], ["O", "18f", 0.0211, 0.3963, 0.2424], ["H", "18f", 0.0432, 0.5166, 0.1965]], "relaxed_in": "r²SCAN+rVV10", "starting_structure": "a calculated one, made by putting other elements into a structure from the Materials Project or the Crystallography Open Database and relaxing it with the learned potential PET-OMat"}, "values": {"band_gap_eV": 3.98, "gap_type": "indirect", "valence_top_at": "zone-boundary point k = (0, 0, 1.5)", "conduction_bottom_at": "Γ", "least_direct_gap_eV": 4.5, "least_direct_gap_at": "near k = (0, 0, 0.79)", "band_gap_with_spin_orbit_eV": 3.72, "least_direct_gap_with_spin_orbit_eV": 4.23}, "ground_state": {"method": "r²SCAN+rVV10", "program": "dft", "energy_above_hull_meV_per_atom": 30, "band_gap_eV": 3.21, "band_gap_with_spin_orbit_eV": 2.97, "magnetic_order": "none"}, "run_times": {"this_property": ["HSE06 single point with band energies, 2 runs (15 atoms): 6 s (32 k-points, bands at 1 k-point) and 15 s (3×3×3 k-mesh, bands at 2 k-points) on 16 vCPUs.", "HSE06+SOC single point with band energies (15 atoms, 3×3×3 k-mesh, bands at 2 k-points): 1.9 min on 16 vCPUs (Intel Xeon).", "Together these used 36 vCPU-minutes."]}}